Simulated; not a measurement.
{"material": "amorphous Zn₀.₆Al₀.₄O₀.₇₃N₀.₃₁ on 4H-SiC", "family": "amorphous insulators on GaN and silicon carbide", "design": {"channel": "4H-SiC", "host": "Zn", "guest": "Al", "share": 0.4, "nitrogen": 0.3}, "what": "one periodic stack of amorphous Zn₀.₆Al₀.₄O₀.₇₃N₀.₃₁ and 4H-SiC(0001), with two interfaces", "formula": "Al26Zn39C120H24N24O54Si120", "method": "Quenched from the melt with the learned potential PET-MAD, and partly relaxed in r²SCAN with the channel's inner planes held. The barriers use this stack's line-up, HSE06 edges for the channel, and dielectric-dependent PBE0 edges for the vibrating glass. The channel is two mirrored halves, whose backs are capped with hydrogen and face each other across a gap.", "check_against_measurements": {"summary": "Barriers for holes were compared with 18 photoemission values from three groups, mostly of simple oxides on GaN. A change of insulator within one group's values was 0.63 eV off, against 1.03 eV for predicting no change, but among the metal oxides alone it was hardly better than predicting no change. Barriers for electrons failed the same check (1.6 eV off, no better than no change), and oxynitrides, the interface's own dipole and the other properties are unchecked.", "properties": {"barrier for holes": {"bar": "missed, with an error in a change of 0.63 eV, where 0.5 was allowed and predicting no change gives 1.03", "least_change_taken_as_resolved": "0.65 eV"}}, "failed": {"barrier for electrons": "an error in a change of 1.63 eV, against a bar of 0.50 and 1.60 for predicting no change"}}, "known_limit": "Against 12 measured cases on GaN and SiC, ten of this method's conduction edges were within about 0.8 eV, as often high as low. MgO's was about 3 eV too low, and that of an oxide of Al and Ti 1.5 eV too high. So a change in the barrier for electrons between insulators was no better than predicting none.", "caveats": ["By our own rule, a cell is partly crystallised if its cations' strongest Bragg peak is over half a perfect crystal's. Glassy ones have 0.15 to 0.4 of it, and some lie between.", "The hybrid's gaps of these glasses can miss those of real films by about 2 eV either way. Silica's is 9.9 eV against a measured 8.9 (Afanas'ev and Stesmans, 2000), and MgO's barriers on GaN are 2.3 eV for holes and 0.1 for electrons, against a measured 1.2 and 2.8 (Supardan and colleagues, 2019)."], "quench_ps": 13.8, "partly_crystallised": false, "strongest_bragg_peak_of_the_cations": 0.27, "barriers_ev": {"electrons": -0.875, "holes": 1.344}, "r2scan_gap_at_one_k_point_ev": 1.56, "largest_force_left_ev_angstrom": 0.553, "structure_from_learned_potential": {"lattice_angstrom": [[9.228, 5.328, 0.0], [-9.228, 5.328, 0.0], [0.0, 0.0, 47.163]], "sites_fractional": [["Si", 0.9981, 0.4995, 0.5823], ["Si", 0.1662, 0.8342, 0.581], ["Si", 0.9941, 0.9989, 0.5816], ["Si", 0.161, 0.3288, 0.5809], ["Si", 0.3271, 0.6653, 0.5803], ["Si", 0.3325, 0.1699, 0.5811], ["Si", 0.4969, 0.5049, 0.5838], ["Si", 0.6663, 0.835, 0.5804], ["Si", 0.4944, 0.9992, 0.5792], ["Si", 0.662, 0.3318, 0.5811], ["Si", 0.8346, 0.6681, 0.5816], ["Si", 0.8287, 0.1682, 0.5815], ["C", 0.1623, 0.6658, 0.5673], ["C", 0.3304, 0.0022, 0.5671], ["C", 0.1639, 0.1654, 0.5678], ["C", 0.3289, 0.4983, 0.5688], ["C", 0.4962, 0.8317, 0.5675], ["C", 0.4974, 0.3373, 0.5684], ["C", 0.6653, 0.6668, 0.5683], ["C", 0.8311, 0.0028, 0.5673], ["C", 0.6625, 0.1655, 0.5674], ["C", 0.8319, 0.4989, 0.5681], ["C", 0.9993, 0.835, 0.5678], ["C", 0.9974, 0.3335, 0.568], ["Si", 0.1652, 0.6661, 0.5277], ["Si", 0.3325, 0.0005, 0.5274], ["Si", 0.1661, 0.1662, 0.5278], ["Si", 0.3328, 0.4994, 0.5281], ["Si", 0.4994, 0.8329, 0.5275], ["Si", 0.4997, 0.3347, 0.5282], ["Si", 0.6664, 0.6661, 0.5282], ["Si", 0.8332, 0.0006, 0.5277], ["Si", 0.6663, 0.1666, 0.5276], ["Si", 0.8334, 0.5, 0.5281], ["Si", 0.9998, 0.8336, 0.528], ["Si", 0.9995, 0.3335, 0.5279], ["C", 0.1667, 0.5, 0.5144], ["C", 0.3333, 0.8333, 0.5144], ["C", 0.1667, 1.0, 0.5144], ["C", 0.3333, 0.3333, 0.5144], ["C", 0.5, 0.6667, 0.5144], ["C", 0.5, 0.1667, 0.5144], ["C", 0.6667, 0.5, 0.5144], ["C", 0.8333, 0.8333, 0.5144], ["C", 0.6667, 1.0, 0.5144], ["C", 0.8333, 0.3333, 0.5144], ["C", 0.0, 0.6667, 0.5144], ["C", 0.0, 0.1667, 0.5144], ["Si", 0.1667, 0.5, 0.4743], ["Si", 0.3333, 0.8333, 0.4743], ["Si", 0.1667, 1.0, 0.4743], ["Si", 0.3333, 0.3333, 0.4743], ["Si", 0.5, 0.6667, 0.4743], ["Si", 0.5, 0.1667, 0.4743], ["Si", 0.6667, 0.5, 0.4743], ["Si", 0.8333, 0.8333, 0.4743], ["Si", 0.6667, 1.0, 0.4743], ["Si", 0.8333, 0.3333, 0.4743], ["Si", 0.0, 0.6667, 0.4743], ["Si", 0.0, 0.1667, 0.4743], ["C", 0.1667, 0.6667, 0.4609], ["C", 0.3333, 0.0, 0.4609], ["C", 0.1667, 0.1667, 0.4609], ["C", 0.3333, 0.5, 0.4609], ["C", 0.5, 0.8333, 0.4609], ["C", 0.5, 0.3333, 0.4609], ["C", 0.6667, 0.6667, 0.4609], ["C", 0.8333, 0.0, 0.4609], ["C", 0.6667, 0.1667, 0.4609], ["C", 0.8333, 0.5, 0.4609], ["C", 0.0, 0.8333, 0.4609], ["C", 0.0, 0.3333, 0.4609], ["Si", 0.1667, 0.6667, 0.4209], ["Si", 0.3333, 0.0, 0.4209], ["Si", 0.1667, 0.1667, 0.4209], ["Si", 0.3333, 0.5, 0.4209], ["Si", 0.5, 0.8333, 0.4209], ["Si", 0.5, 0.3333, 0.4209], ["Si", 0.6667, 0.6667, 0.4209], ["Si", 0.8333, 0.0, 0.4209], ["Si", 0.6667, 0.1667, 0.4209], ["Si", 0.8333, 0.5, 0.4209], ["Si", 0.0, 0.8333, 0.4209], ["Si", 0.0, 0.3333, 0.4209], ["C", 1.0, 0.5, 0.4077], ["C", 0.1667, 0.8333, 0.4077], ["C", 0.0, 0.0, 0.4077], ["C", 0.1667, 0.3333, 0.4077], ["C", 0.3333, 0.6667, 0.4077], ["C", 0.3333, 0.1667, 0.4077], ["C", 0.5, 0.5, 0.4077], ["C", 0.6667, 0.8333, 0.4077], ["C", 0.5, 1.0, 0.4077], ["C", 0.6667, 0.3333, 0.4077], ["C", 0.8333, 0.6667, 0.4077], ["C", 0.8333, 0.1667, 0.4077], ["Si", 1.0, 0.5, 0.3675], ["Si", 0.1667, 0.8333, 0.3675], ["Si", 0.0, 0.0, 0.3675], ["Si", 0.1667, 0.3333, 0.3675], ["Si", 0.3333, 0.6667, 0.3675], ["Si", 0.3333, 0.1667, 0.3675], ["Si", 0.5, 0.5, 0.3675], ["Si", 0.6667, 0.8333, 0.3675], ["Si", 0.5, 1.0, 0.3675], ["Si", 0.6667, 0.3333, 0.3675], ["Si", 0.8333, 0.6667, 0.3675], ["Si", 0.8333, 0.1667, 0.3675], ["C", 0.1667, 0.6667, 0.3541], ["C", 0.3333, 0.0, 0.3541], ["C", 0.1667, 0.1667, 0.3541], ["C", 0.3333, 0.5, 0.3541], ["C", 0.5, 0.8333, 0.3541], ["C", 0.5, 0.3333, 0.3541], ["C", 0.6667, 0.6667, 0.3541], ["C", 0.8333, 0.0, 0.3541], ["C", 0.6667, 0.1667, 0.3541], ["C", 0.8333, 0.5, 0.3541], ["C", 0.0, 0.8333, 0.3541], ["C", 0.0, 0.3333, 0.3541], ["H", 0.1667, 0.6667, 0.3314], ["H", 0.3333, 0.0, 0.3314], ["H", 0.1667, 0.1667, 0.3314], ["H", 0.3333, 0.5, 0.3314], ["H", 0.5, 0.8333, 0.3314], ["H", 0.5, 0.3333, 0.3314], ["H", 0.6667, 0.6667, 0.3314], ["H", 0.8333, 0.0, 0.3314], ["H", 0.6667, 0.1667, 0.3314], ["H", 0.8333, 0.5, 0.3314], ["H", 0.0, 0.8333, 0.3314], ["H", 0.0, 0.3333, 0.3314], ["Si", 0.0042, 0.5091, 0.9992], ["Si", 0.1704, 0.8384, 0.9993], ["Si", 0.0035, 0.0033, 0.0013], ["Si", 0.1717, 0.339, 0.0009], ["Si", 0.3385, 0.6706, 0.999], ["Si", 0.3379, 0.1729, 0.001], ["Si", 0.5017, 0.5005, 0.9998], ["Si", 0.6717, 0.8346, 0.9994], ["Si", 0.5068, 0.0024, 0.9995], ["Si", 0.6656, 0.3342, 0.9988], ["Si", 0.8338, 0.6709, 0.0002], ["Si", 0.8377, 0.1719, 0.9978], ["C", 0.1715, 0.6711, 0.0128], ["C", 0.3375, 0.0043, 0.0128], ["C", 0.1694, 0.1703, 0.0139], ["C", 0.3375, 0.5043, 0.0133], ["C", 0.5051, 0.8346, 0.013], ["C", 0.5029, 0.3369, 0.014], ["C", 0.6666, 0.6677, 0.0132], ["C", 0.8355, 0.0036, 0.0127], ["C", 0.6716, 0.1709, 0.0129], ["C", 0.8343, 0.5026, 0.0126], ["C", 0.0025, 0.836, 0.0138], ["C", 0.0033, 0.3394, 0.0121], ["Si", 0.1675, 0.6674, 0.053], ["Si", 0.3341, 0.0006, 0.053], ["Si", 0.1671, 0.167, 0.0537], ["Si", 0.3343, 0.5012, 0.0533], ["Si", 0.5011, 0.8335, 0.053], ["Si", 0.5009, 0.334, 0.0536], ["Si", 0.6664, 0.6667, 0.0533], ["Si", 0.833, 0.0006, 0.0531], ["Si", 0.6678, 0.1676, 0.0528], ["Si", 0.8333, 0.5001, 0.0529], ["Si", 0.0005, 0.8335, 0.0534], ["Si", 0.9999, 0.3344, 0.0528], ["C", 0.1667, 0.5, 0.0666], ["C", 0.3333, 0.8333, 0.0666], ["C", 0.1667, 1.0, 0.0666], ["C", 0.3333, 0.3333, 0.0666], ["C", 0.5, 0.6667, 0.0666], ["C", 0.5, 0.1667, 0.0666], ["C", 0.6667, 0.5, 0.0666], ["C", 0.8333, 0.8333, 0.0666], ["C", 0.6667, 1.0, 0.0666], ["C", 0.8333, 0.3333, 0.0666], ["C", 0.0, 0.6667, 0.0666], ["C", 0.0, 0.1667, 0.0666], ["Si", 0.1667, 0.5, 0.1068], ["Si", 0.3333, 0.8333, 0.1068], ["Si", 0.1667, 1.0, 0.1068], ["Si", 0.3333, 0.3333, 0.1068], ["Si", 0.5, 0.6667, 0.1068], ["Si", 0.5, 0.1667, 0.1068], ["Si", 0.6667, 0.5, 0.1068], ["Si", 0.8333, 0.8333, 0.1068], ["Si", 0.6667, 1.0, 0.1068], ["Si", 0.8333, 0.3333, 0.1068], ["Si", 0.0, 0.6667, 0.1068], ["Si", 0.0, 0.1667, 0.1068], ["C", 0.1667, 0.6667, 0.1201], ["C", 0.3333, 0.0, 0.1201], ["C", 0.1667, 0.1667, 0.1201], ["C", 0.3333, 0.5, 0.1201], ["C", 0.5, 0.8333, 0.1201], ["C", 0.5, 0.3333, 0.1201], ["C", 0.6667, 0.6667, 0.1201], ["C", 0.8333, 0.0, 0.1201], ["C", 0.6667, 0.1667, 0.1201], ["C", 0.8333, 0.5, 0.1201], ["C", 0.0, 0.8333, 0.1201], ["C", 0.0, 0.3333, 0.1201], ["Si", 0.1667, 0.6667, 0.1602], ["Si", 0.3333, 0.0, 0.1602], ["Si", 0.1667, 0.1667, 0.1602], ["Si", 0.3333, 0.5, 0.1602], ["Si", 0.5, 0.8333, 0.1602], ["Si", 0.5, 0.3333, 0.1602], ["Si", 0.6667, 0.6667, 0.1602], ["Si", 0.8333, 0.0, 0.1602], ["Si", 0.6667, 0.1667, 0.1602], ["Si", 0.8333, 0.5, 0.1602], ["Si", 0.0, 0.8333, 0.1602], ["Si", 0.0, 0.3333, 0.1602], ["C", 1.0, 0.5, 0.1734], ["C", 0.1667, 0.8333, 0.1734], ["C", 0.0, 0.0, 0.1734], ["C", 0.1667, 0.3333, 0.1734], ["C", 0.3333, 0.6667, 0.1734], ["C", 0.3333, 0.1667, 0.1734], ["C", 0.5, 0.5, 0.1734], ["C", 0.6667, 0.8333, 0.1734], ["C", 0.5, 1.0, 0.1734], ["C", 0.6667, 0.3333, 0.1734], ["C", 0.8333, 0.6667, 0.1734], ["C", 0.8333, 0.1667, 0.1734], ["Si", 1.0, 0.5, 0.2135], ["Si", 0.1667, 0.8333, 0.2135], ["Si", 0.0, 0.0, 0.2135], ["Si", 0.1667, 0.3333, 0.2135], ["Si", 0.3333, 0.6667, 0.2135], ["Si", 0.3333, 0.1667, 0.2135], ["Si", 0.5, 0.5, 0.2135], ["Si", 0.6667, 0.8333, 0.2135], ["Si", 0.5, 1.0, 0.2135], ["Si", 0.6667, 0.3333, 0.2135], ["Si", 0.8333, 0.6667, 0.2135], ["Si", 0.8333, 0.1667, 0.2135], ["C", 0.1667, 0.6667, 0.2269], ["C", 0.3333, 0.0, 0.2269], ["C", 0.1667, 0.1667, 0.2269], ["C", 0.3333, 0.5, 0.2269], ["C", 0.5, 0.8333, 0.2269], ["C", 0.5, 0.3333, 0.2269], ["C", 0.6667, 0.6667, 0.2269], ["C", 0.8333, 0.0, 0.2269], ["C", 0.6667, 0.1667, 0.2269], ["C", 0.8333, 0.5, 0.2269], ["C", 0.0, 0.8333, 0.2269], ["C", 0.0, 0.3333, 0.2269], ["H", 0.1667, 0.6667, 0.2496], ["H", 0.3333, 0.0, 0.2496], ["H", 0.1667, 0.1667, 0.2496], ["H", 0.3333, 0.5, 0.2496], ["H", 0.5, 0.8333, 0.2496], ["H", 0.5, 0.3333, 0.2496], ["H", 0.6667, 0.6667, 0.2496], ["H", 0.8333, 0.0, 0.2496], ["H", 0.6667, 0.1667, 0.2496], ["H", 0.8333, 0.5, 0.2496], ["H", 0.0, 0.8333, 0.2496], ["H", 0.0, 0.3333, 0.2496], ["O", 0.3439, 0.1919, 0.9659], ["N", 0.5439, 0.6407, 0.8171], ["O", 0.0846, 0.1146, 0.7726], ["N", 0.1641, 0.8351, 0.963], ["Zn", 0.9005, 0.2854, 0.6865], ["Zn", 0.5421, 0.0273, 0.8883], ["N", 0.9898, 0.0053, 0.6179], ["O", 0.9998, 0.5263, 0.9637], ["O", 0.8678, 0.9793, 0.9167], ["O", 0.53, 0.8986, 0.715], ["N", 0.6609, 0.3257, 0.6171], ["Zn", 0.499, 0.177, 0.6397], ["Zn", 0.8654, 0.5552, 0.691], ["N", 0.5125, 0.9969, 0.964], ["Zn", 0.6677, 0.5022, 0.6299], ["Zn", 0.0199, 0.2042, 0.9431], ["O", 0.8703, 0.9611, 0.7253], ["Al", 0.7263, 0.8709, 0.8918], ["Zn", 0.2515, 0.9176, 0.883], ["Zn", 0.8975, 0.1389, 0.7866], ["N", 0.8462, 0.1778, 0.9609], ["N", 0.8492, 0.5176, 0.9102], ["O", 0.3755, 0.9995, 0.9151], ["N", 0.7945, 0.374, 0.6728], ["Zn", 0.6929, 0.5085, 0.9447], ["Zn", 0.052, 0.1221, 0.8947], ["Zn", 0.8288, 0.3409, 0.9481], ["Al", 0.1892, 0.2981, 0.7599], ["N", 0.619, 0.4576, 0.7803], ["O", 0.0702, 0.321, 0.9036], ["O", 0.8913, 0.5023, 0.8016], ["O", 0.2115, 0.282, 0.7219], ["Al", 0.7703, 0.3965, 0.8755], ["Al", 0.2184, 0.4427, 0.7049], ["O", 0.3792, 0.2417, 0.8213], ["O", 0.3147, 0.6672, 0.6151], ["O", 0.9003, 0.8318, 0.8233], ["Zn", 0.7088, 0.8081, 0.8303], ["Zn", 0.6104, 0.2455, 0.6943], ["Zn", 0.061, 0.01, 0.7309], ["Zn", 0.2717, 0.1953, 0.693], ["Al", 0.3259, 0.3437, 0.9449], ["N", 0.5607, 0.1762, 0.7974], ["O", 0.1864, 0.3424, 0.9664], ["O", 0.3704, 0.8466, 0.7605], ["O", 0.9486, 0.1533, 0.6695], ["O", 0.0626, 0.3494, 0.7698], ["O", 0.6735, 0.8442, 0.6147], ["O", 0.1426, 0.0222, 0.6724], ["Zn", 0.6928, 0.3791, 0.8128], ["O", 0.3107, 0.8821, 0.6695], ["Al", 0.4503, 0.7543, 0.7385], ["Al", 0.3415, 0.8299, 0.6338], ["Zn", 0.1593, 0.0, 0.632], ["N", 0.8308, 0.1784, 0.6185], ["Zn", 0.2368, 0.2575, 0.8448], ["Al", 0.0087, 0.6735, 0.6326], ["N", 0.1944, 0.6269, 0.8226], ["O", 0.4853, 0.8167, 0.6535], ["Al", 0.9946, 0.6844, 0.9478], ["O", 0.3706, 0.4878, 0.9194], ["Zn", 0.7235, 0.7263, 0.7178], ["Zn", 0.0013, 0.4582, 0.9028], ["Zn", 0.5257, 0.4936, 0.8476], ["O", 0.5763, 0.8626, 0.911], ["O", 0.024, 0.7102, 0.6691], ["Zn", 0.4983, 0.1529, 0.9467], ["Al", 0.5379, 0.5761, 0.7801], ["Al", 0.8672, 0.8582, 0.9453], ["O", 0.7207, 0.2113, 0.8817], ["Zn", 0.752, 0.5003, 0.7519], ["Zn", 0.3649, 0.3663, 0.6455], ["O", 0.5893, 0.0918, 0.6671], ["O", 0.0028, 0.0037, 0.9662], ["Al", 0.0607, 0.9093, 0.8431], ["Al", 0.9841, 0.1602, 0.6329], ["Zn", 0.841, 0.8276, 0.6386], ["Al", 0.9042, 0.7037, 0.8925], ["N", 0.7242, 0.7641, 0.6739], ["O", 0.4939, 0.4892, 0.9645], ["Al", 0.6452, 0.1897, 0.763], ["N", 0.9976, 0.4991, 0.6204], ["O", 0.0827, 0.6175, 0.754], ["Zn", 0.3378, 0.8449, 0.9471], ["Al", 0.4837, 0.9189, 0.6822], ["Zn", 0.1687, 0.492, 0.637], ["Al", 0.1126, 0.6322, 0.857], ["O", 0.4796, 0.9896, 0.6143], ["O", 0.3185, 0.1031, 0.7674], ["O", 0.3331, 0.1719, 0.6163], ["N", 0.8551, 0.6437, 0.7247], ["N", 0.5981, 0.7239, 0.7525], ["Zn", 0.833, 0.9622, 0.6854], ["Al", 0.157, 0.8741, 0.6848], ["Zn", 0.5588, 0.6864, 0.647], ["O", 0.5287, 0.1436, 0.7323], ["Zn", 0.6777, 0.0024, 0.9451], ["O", 0.4497, 0.2752, 0.6724], ["Zn", 0.4848, 0.6764, 0.9372], ["O", 0.3446, 0.6749, 0.9642], ["O", 0.4175, 0.0109, 0.8564], ["Al", 0.9953, 0.4317, 0.7473], ["N", 0.4977, 0.5164, 0.6204], ["N", 0.6549, 0.3314, 0.9622], ["N", 0.0655, 0.7751, 0.8673], ["O", 0.6888, 0.8316, 0.9635], ["O", 0.7364, 0.9513, 0.859], ["O", 0.3242, 0.5926, 0.724], ["Zn", 0.6595, 0.0049, 0.6347], ["Al", 0.1494, 0.0019, 0.7852], ["Zn", 0.9026, 0.6796, 0.8029], ["O", 0.9436, 0.2329, 0.8228], ["O", 0.3577, 0.3968, 0.7758], ["O", 0.9459, 0.4616, 0.8601], ["Zn", 0.8163, 0.1572, 0.853], ["N", 0.1784, 0.9107, 0.7232], ["O", 0.0414, 0.4078, 0.7125], ["O", 0.749, 0.7198, 0.8877], ["Al", 0.4445, 0.2843, 0.7852], ["O", 0.1463, 0.3132, 0.6164], ["Al", 0.3565, 0.9918, 0.7437], ["O", 0.6632, 0.4286, 0.8524], ["Zn", 0.2229, 0.7106, 0.7862], ["N", 0.1752, 0.8306, 0.6176], ["Zn", 0.186, 0.0091, 0.9423], ["Al", 0.2523, 0.4671, 0.8912], ["Zn", 0.3532, 0.5971, 0.8293], ["Zn", 0.0196, 0.4337, 0.8153], ["O", 0.2006, 0.6057, 0.8879], ["O", 0.2505, 0.4362, 0.6681], ["Al", 0.034, 0.7419, 0.7417], ["O", 0.2066, 0.9664, 0.8178], ["N", 0.8353, 0.6841, 0.9639], ["O", 0.2028, 0.1813, 0.9236], ["Zn", 0.7401, 0.9262, 0.7601], ["Al", 0.4081, 0.0888, 0.8246], ["O", 0.8034, 0.3333, 0.7491], ["N", 0.3262, 0.4467, 0.8583], ["O", 0.1013, 0.0719, 0.86], ["N", 0.8474, 0.6697, 0.6179], ["O", 0.0282, 0.8264, 0.7734], ["Al", 0.8202, 0.3401, 0.6346], ["O", 0.9915, 0.8185, 0.9222]]}, "structure_after_r2scan": {"lattice_angstrom": [[9.228, 5.328, 0.0], [-9.228, 5.328, 0.0], [0.0, 0.0, 47.163]], "sites_fractional": [["Si", 0.9989, 0.4979, 0.582], ["Si", 0.1673, 0.8326, 0.5814], ["Si", 0.9947, 0.9971, 0.5812], ["Si", 0.1622, 0.3285, 0.5802], ["Si", 0.327, 0.6637, 0.5795], ["Si", 0.3306, 0.168, 0.5808], ["Si", 0.4971, 0.5022, 0.5833], ["Si", 0.6641, 0.8333, 0.5807], ["Si", 0.496, 0.9973, 0.58], ["Si", 0.6616, 0.3292, 0.5808], ["Si", 0.835, 0.666, 0.5821], ["Si", 0.831, 0.1673, 0.5809], ["C", 0.1623, 0.665, 0.5671], ["C", 0.3318, 0.0011, 0.5679], ["C", 0.1634, 0.1641, 0.5675], ["C", 0.3297, 0.4973, 0.5684], ["C", 0.4962, 0.8309, 0.5674], ["C", 0.4969, 0.3347, 0.5683], ["C", 0.666, 0.6663, 0.5688], ["C", 0.8302, 0.0, 0.5675], ["C", 0.6629, 0.1632, 0.5675], ["C", 0.8314, 0.4974, 0.5682], ["C", 0.9999, 0.8329, 0.5681], ["C", 0.9986, 0.3328, 0.5676], ["Si", 0.165, 0.666, 0.5275], ["Si", 0.3329, 0.0002, 0.5277], ["Si", 0.1661, 0.166, 0.5276], ["Si", 0.3329, 0.4992, 0.5279], ["Si", 0.4995, 0.8331, 0.5274], ["Si", 0.4995, 0.334, 0.528], ["Si", 0.6667, 0.6662, 0.5283], ["Si", 0.8328, 0.0, 0.5277], ["Si", 0.666, 0.1658, 0.5276], ["Si", 0.8333, 0.4998, 0.5281], ["Si", 0.9999, 0.8331, 0.528], ["Si", 0.9997, 0.3335, 0.5276], ["C", 0.1667, 0.5, 0.5144], ["C", 0.3333, 0.8333, 0.5144], ["C", 0.1667, 1.0, 0.5144], ["C", 0.3333, 0.3333, 0.5144], ["C", 0.5, 0.6667, 0.5144], ["C", 0.5, 0.1667, 0.5144], ["C", 0.6667, 0.5, 0.5144], ["C", 0.8333, 0.8333, 0.5144], ["C", 0.6667, 1.0, 0.5144], ["C", 0.8333, 0.3333, 0.5144], ["C", 0.0, 0.6667, 0.5144], ["C", 0.0, 0.1667, 0.5144], ["Si", 0.1667, 0.5, 0.4743], ["Si", 0.3333, 0.8333, 0.4743], ["Si", 0.1667, 1.0, 0.4743], ["Si", 0.3333, 0.3333, 0.4743], ["Si", 0.5, 0.6667, 0.4743], ["Si", 0.5, 0.1667, 0.4743], ["Si", 0.6667, 0.5, 0.4743], ["Si", 0.8333, 0.8333, 0.4743], ["Si", 0.6667, 1.0, 0.4743], ["Si", 0.8333, 0.3333, 0.4743], ["Si", 0.0, 0.6667, 0.4743], ["Si", 0.0, 0.1667, 0.4743], ["C", 0.1667, 0.6667, 0.4609], ["C", 0.3333, 0.0, 0.4609], ["C", 0.1667, 0.1667, 0.4609], ["C", 0.3333, 0.5, 0.4609], ["C", 0.5, 0.8333, 0.4609], ["C", 0.5, 0.3333, 0.4609], ["C", 0.6667, 0.6667, 0.4609], ["C", 0.8333, 0.0, 0.4609], ["C", 0.6667, 0.1667, 0.4609], ["C", 0.8333, 0.5, 0.4609], ["C", 0.0, 0.8333, 0.4609], ["C", 0.0, 0.3333, 0.4609], ["Si", 0.1667, 0.6667, 0.4209], ["Si", 0.3333, 0.0, 0.4209], ["Si", 0.1667, 0.1667, 0.4209], ["Si", 0.3333, 0.5, 0.4209], ["Si", 0.5, 0.8333, 0.4209], ["Si", 0.5, 0.3333, 0.4209], ["Si", 0.6667, 0.6667, 0.4209], ["Si", 0.8333, 0.0, 0.4209], ["Si", 0.6667, 0.1667, 0.4209], ["Si", 0.8333, 0.5, 0.4209], ["Si", 0.0, 0.8333, 0.4209], ["Si", 0.0, 0.3333, 0.4209], ["C", 1.0, 0.5, 0.4077], ["C", 0.1667, 0.8333, 0.4077], ["C", 0.0, 0.0, 0.4077], ["C", 0.1667, 0.3333, 0.4077], ["C", 0.3333, 0.6667, 0.4077], ["C", 0.3333, 0.1667, 0.4077], ["C", 0.5, 0.5, 0.4077], ["C", 0.6667, 0.8333, 0.4077], ["C", 0.5, 1.0, 0.4077], ["C", 0.6667, 0.3333, 0.4077], ["C", 0.8333, 0.6667, 0.4077], ["C", 0.8333, 0.1667, 0.4077], ["Si", 1.0, 0.5, 0.3675], ["Si", 0.1667, 0.8333, 0.3675], ["Si", 0.0, 0.0, 0.3675], ["Si", 0.1667, 0.3333, 0.3675], ["Si", 0.3333, 0.6667, 0.3675], ["Si", 0.3333, 0.1667, 0.3675], ["Si", 0.5, 0.5, 0.3675], ["Si", 0.6667, 0.8333, 0.3675], ["Si", 0.5, 1.0, 0.3675], ["Si", 0.6667, 0.3333, 0.3675], ["Si", 0.8333, 0.6667, 0.3675], ["Si", 0.8333, 0.1667, 0.3675], ["C", 0.1667, 0.6667, 0.3541], ["C", 0.3333, 0.0, 0.3541], ["C", 0.1667, 0.1667, 0.3541], ["C", 0.3333, 0.5, 0.3541], ["C", 0.5, 0.8333, 0.3541], ["C", 0.5, 0.3333, 0.3541], ["C", 0.6667, 0.6667, 0.3541], ["C", 0.8333, 0.0, 0.3541], ["C", 0.6667, 0.1667, 0.3541], ["C", 0.8333, 0.5, 0.3541], ["C", 0.0, 0.8333, 0.3541], ["C", 0.0, 0.3333, 0.3541], ["H", 0.1667, 0.6667, 0.3314], ["H", 0.3333, 0.0, 0.3314], ["H", 0.1667, 0.1667, 0.3314], ["H", 0.3333, 0.5, 0.3314], ["H", 0.5, 0.8333, 0.3314], ["H", 0.5, 0.3333, 0.3314], ["H", 0.6667, 0.6667, 0.3314], ["H", 0.8333, 0.0, 0.3314], ["H", 0.6667, 0.1667, 0.3314], ["H", 0.8333, 0.5, 0.3314], ["H", 0.0, 0.8333, 0.3314], ["H", 0.0, 0.3333, 0.3314], ["Si", 0.0023, 0.5063, 0.9996], ["Si", 0.1689, 0.8365, 0.0002], ["Si", 0.0011, 0.0006, 0.0011], ["Si", 0.1699, 0.3361, 0.0011], ["Si", 0.3356, 0.6671, 0.9995], ["Si", 0.3362, 0.1706, 0.0014], ["Si", 0.4992, 0.4984, 0.0005], ["Si", 0.6697, 0.8317, 0.9997], ["Si", 0.5051, 0.9994, 0.9996], ["Si", 0.6636, 0.3314, 0.9994], ["Si", 0.8315, 0.6678, 0.001], ["Si", 0.835, 0.1696, 0.9978], ["C", 0.1696, 0.6689, 0.0131], ["C", 0.3368, 0.0028, 0.0131], ["C", 0.1672, 0.1674, 0.0138], ["C", 0.3351, 0.5016, 0.0136], ["C", 0.503, 0.8319, 0.0131], ["C", 0.501, 0.335, 0.0142], ["C", 0.6648, 0.6654, 0.0136], ["C", 0.8339, 0.0017, 0.0127], ["C", 0.6695, 0.1681, 0.013], ["C", 0.8327, 0.5, 0.013], ["C", 0.0007, 0.8344, 0.0141], ["C", 0.0018, 0.3369, 0.012], ["Si", 0.1671, 0.6668, 0.0532], ["Si", 0.334, 0.0005, 0.0532], ["Si", 0.1666, 0.1664, 0.0537], ["Si", 0.3338, 0.5006, 0.0535], ["Si", 0.5008, 0.833, 0.0531], ["Si", 0.5005, 0.3337, 0.0537], ["Si", 0.6658, 0.6662, 0.0535], ["Si", 0.8327, 0.0004, 0.053], ["Si", 0.6674, 0.167, 0.0529], ["Si", 0.833, 0.4996, 0.0531], ["Si", 0.0001, 0.8334, 0.0536], ["Si", 0.9997, 0.334, 0.0528], ["C", 0.1667, 0.5, 0.0666], ["C", 0.3333, 0.8333, 0.0666], ["C", 0.1667, 1.0, 0.0666], ["C", 0.3333, 0.3333, 0.0666], ["C", 0.5, 0.6667, 0.0666], ["C", 0.5, 0.1667, 0.0666], ["C", 0.6667, 0.5, 0.0666], ["C", 0.8333, 0.8333, 0.0666], ["C", 0.6667, 1.0, 0.0666], ["C", 0.8333, 0.3333, 0.0666], ["C", 0.0, 0.6667, 0.0666], ["C", 0.0, 0.1667, 0.0666], ["Si", 0.1667, 0.5, 0.1068], ["Si", 0.3333, 0.8333, 0.1068], ["Si", 0.1667, 1.0, 0.1068], ["Si", 0.3333, 0.3333, 0.1068], ["Si", 0.5, 0.6667, 0.1068], ["Si", 0.5, 0.1667, 0.1068], ["Si", 0.6667, 0.5, 0.1068], ["Si", 0.8333, 0.8333, 0.1068], ["Si", 0.6667, 1.0, 0.1068], ["Si", 0.8333, 0.3333, 0.1068], ["Si", 0.0, 0.6667, 0.1068], ["Si", 0.0, 0.1667, 0.1068], ["C", 0.1667, 0.6667, 0.1201], ["C", 0.3333, 0.0, 0.1201], ["C", 0.1667, 0.1667, 0.1201], ["C", 0.3333, 0.5, 0.1201], ["C", 0.5, 0.8333, 0.1201], ["C", 0.5, 0.3333, 0.1201], ["C", 0.6667, 0.6667, 0.1201], ["C", 0.8333, 0.0, 0.1201], ["C", 0.6667, 0.1667, 0.1201], ["C", 0.8333, 0.5, 0.1201], ["C", 0.0, 0.8333, 0.1201], ["C", 0.0, 0.3333, 0.1201], ["Si", 0.1667, 0.6667, 0.1602], ["Si", 0.3333, 0.0, 0.1602], ["Si", 0.1667, 0.1667, 0.1602], ["Si", 0.3333, 0.5, 0.1602], ["Si", 0.5, 0.8333, 0.1602], ["Si", 0.5, 0.3333, 0.1602], ["Si", 0.6667, 0.6667, 0.1602], ["Si", 0.8333, 0.0, 0.1602], ["Si", 0.6667, 0.1667, 0.1602], ["Si", 0.8333, 0.5, 0.1602], ["Si", 0.0, 0.8333, 0.1602], ["Si", 0.0, 0.3333, 0.1602], ["C", 1.0, 0.5, 0.1734], ["C", 0.1667, 0.8333, 0.1734], ["C", 0.0, 0.0, 0.1734], ["C", 0.1667, 0.3333, 0.1734], ["C", 0.3333, 0.6667, 0.1734], ["C", 0.3333, 0.1667, 0.1734], ["C", 0.5, 0.5, 0.1734], ["C", 0.6667, 0.8333, 0.1734], ["C", 0.5, 1.0, 0.1734], ["C", 0.6667, 0.3333, 0.1734], ["C", 0.8333, 0.6667, 0.1734], ["C", 0.8333, 0.1667, 0.1734], ["Si", 1.0, 0.5, 0.2135], ["Si", 0.1667, 0.8333, 0.2135], ["Si", 0.0, 0.0, 0.2135], ["Si", 0.1667, 0.3333, 0.2135], ["Si", 0.3333, 0.6667, 0.2135], ["Si", 0.3333, 0.1667, 0.2135], ["Si", 0.5, 0.5, 0.2135], ["Si", 0.6667, 0.8333, 0.2135], ["Si", 0.5, 1.0, 0.2135], ["Si", 0.6667, 0.3333, 0.2135], ["Si", 0.8333, 0.6667, 0.2135], ["Si", 0.8333, 0.1667, 0.2135], ["C", 0.1667, 0.6667, 0.2269], ["C", 0.3333, 0.0, 0.2269], ["C", 0.1667, 0.1667, 0.2269], ["C", 0.3333, 0.5, 0.2269], ["C", 0.5, 0.8333, 0.2269], ["C", 0.5, 0.3333, 0.2269], ["C", 0.6667, 0.6667, 0.2269], ["C", 0.8333, 0.0, 0.2269], ["C", 0.6667, 0.1667, 0.2269], ["C", 0.8333, 0.5, 0.2269], ["C", 0.0, 0.8333, 0.2269], ["C", 0.0, 0.3333, 0.2269], ["H", 0.1667, 0.6667, 0.2496], ["H", 0.3333, 0.0, 0.2496], ["H", 0.1667, 0.1667, 0.2496], ["H", 0.3333, 0.5, 0.2496], ["H", 0.5, 0.8333, 0.2496], ["H", 0.5, 0.3333, 0.2496], ["H", 0.6667, 0.6667, 0.2496], ["H", 0.8333, 0.0, 0.2496], ["H", 0.6667, 0.1667, 0.2496], ["H", 0.8333, 0.5, 0.2496], ["H", 0.0, 0.8333, 0.2496], ["H", 0.0, 0.3333, 0.2496], ["O", 0.3417, 0.1879, 0.9661], ["N", 0.532, 0.5843, 0.8176], ["O", 0.0634, 0.0906, 0.778], ["N", 0.162, 0.8337, 0.9639], ["Zn", 0.8797, 0.2472, 0.6855], ["Zn", 0.5192, 0.9933, 0.8903], ["N", 0.9898, 0.0025, 0.6176], ["O", 0.9968, 0.5242, 0.9641], ["O", 0.8543, 0.9568, 0.916], ["O", 0.5102, 0.8561, 0.7181], ["N", 0.6604, 0.3201, 0.617], ["Zn", 0.491, 0.1768, 0.6376], ["Zn", 0.8916, 0.5263, 0.6906], ["N", 0.5096, 0.9906, 0.9639], ["Zn", 0.6671, 0.4968, 0.6303], ["Zn", 0.0157, 0.2036, 0.9439], ["O", 0.8723, 0.9687, 0.7241], ["Al", 0.7108, 0.8422, 0.8921], ["Zn", 0.2337, 0.889, 0.8841], ["Zn", 0.9377, 0.1431, 0.7938], ["N", 0.8405, 0.1745, 0.9607], ["N", 0.8364, 0.4888, 0.9103], ["O", 0.3588, 0.9796, 0.9154], ["N", 0.7843, 0.3473, 0.6717], ["Zn", 0.683, 0.5035, 0.9468], ["Zn", 0.0402, 0.0991, 0.8965], ["Zn", 0.8234, 0.3386, 0.9468], ["Al", 0.1725, 0.2645, 0.7592], ["N", 0.5798, 0.386, 0.7716], ["O", 0.0626, 0.3032, 0.9047], ["O", 0.8494, 0.4732, 0.8014], ["O", 0.1954, 0.2481, 0.7214], ["Al", 0.7571, 0.3641, 0.8773], ["Al", 0.1994, 0.4121, 0.7049], ["O", 0.3583, 0.2024, 0.8235], ["O", 0.3142, 0.6655, 0.614], ["O", 0.887, 0.812, 0.8228], ["Zn", 0.6845, 0.7607, 0.8313], ["Zn", 0.6044, 0.2198, 0.6938], ["Zn", 0.0526, 0.9816, 0.7196], ["Zn", 0.2876, 0.1909, 0.6927], ["Al", 0.3218, 0.3328, 0.9452], ["N", 0.5275, 0.1362, 0.7965], ["O", 0.1846, 0.3364, 0.9664], ["O", 0.3415, 0.8126, 0.7615], ["O", 0.9568, 0.1385, 0.6689], ["O", 0.0441, 0.3155, 0.7675], ["O", 0.6627, 0.841, 0.6155], ["O", 0.141, 0.0078, 0.6747], ["Zn", 0.6634, 0.3236, 0.8154], ["O", 0.3489, 0.9265, 0.6692], ["Al", 0.4206, 0.7149, 0.7419], ["Al", 0.3414, 0.8251, 0.6348], ["Zn", 0.1525, 0.9917, 0.633], ["N", 0.8383, 0.1801, 0.6178], ["Zn", 0.2265, 0.2221, 0.8485], ["Al", 0.0117, 0.6686, 0.6327], ["N", 0.1731, 0.5856, 0.8228], ["O", 0.4263, 0.7554, 0.6587], ["Al", 0.995, 0.6829, 0.9497], ["O", 0.367, 0.4743, 0.9195], ["Zn", 0.743, 0.6834, 0.7023], ["Zn", 0.9952, 0.4411, 0.904], ["Zn", 0.509, 0.4521, 0.8498], ["O", 0.5648, 0.8414, 0.9114], ["O", 0.0517, 0.6951, 0.6693], ["Zn", 0.4962, 0.1477, 0.9479], ["Al", 0.5138, 0.5231, 0.78], ["Al", 0.862, 0.8489, 0.9458], ["O", 0.7015, 0.1782, 0.8842], ["Zn", 0.7466, 0.4915, 0.7502], ["Zn", 0.3426, 0.3504, 0.6409], ["O", 0.6476, 0.0452, 0.674], ["O", 0.9984, 0.9978, 0.9659], ["Al", 0.0431, 0.879, 0.8439], ["Al", 0.9884, 0.1587, 0.6325], ["Zn", 0.836, 0.8268, 0.637], ["Al", 0.892, 0.6757, 0.8936], ["N", 0.7109, 0.764, 0.6706], ["O", 0.4902, 0.4872, 0.965], ["Al", 0.6108, 0.2186, 0.7618], ["N", 0.9985, 0.4959, 0.62], ["O", 0.0573, 0.5835, 0.7546], ["Zn", 0.3325, 0.8369, 0.9481], ["Al", 0.4859, 0.8896, 0.6845], ["Zn", 0.1723, 0.4931, 0.6375], ["Al", 0.1027, 0.606, 0.8575], ["O", 0.4853, 0.986, 0.6161], ["O", 0.2849, 0.0687, 0.767], ["O", 0.3246, 0.1687, 0.6164], ["N", 0.8553, 0.6219, 0.7215], ["N", 0.5604, 0.6806, 0.7575], ["Zn", 0.7958, 0.9592, 0.6853], ["Al", 0.1763, 0.8667, 0.6842], ["Zn", 0.538, 0.6725, 0.6452], ["O", 0.5037, 0.121, 0.7307], ["Zn", 0.6746, 0.9945, 0.9451], ["O", 0.4587, 0.2611, 0.6721], ["Zn", 0.4767, 0.6612, 0.9388], ["O", 0.3381, 0.6668, 0.9646], ["O", 0.3991, 0.9711, 0.8566], ["Al", 0.9748, 0.3995, 0.7461], ["N", 0.496, 0.5072, 0.6201], ["N", 0.6518, 0.327, 0.9628], ["N", 0.0499, 0.7448, 0.8675], ["O", 0.6858, 0.8258, 0.9639], ["O", 0.7128, 0.9102, 0.8582], ["O", 0.2961, 0.5485, 0.728], ["Zn", 0.6714, 0.011, 0.6343], ["Al", 0.1189, 0.9641, 0.7855], ["Zn", 0.8825, 0.6568, 0.8032], ["O", 0.8559, 0.2013, 0.8198], ["O", 0.33, 0.3573, 0.7789], ["O", 0.9319, 0.4346, 0.8606], ["Zn", 0.7632, 0.1062, 0.8529], ["N", 0.1707, 0.8819, 0.7226], ["O", 0.0228, 0.3835, 0.7107], ["O", 0.7364, 0.6922, 0.8883], ["Al", 0.4065, 0.2371, 0.787], ["O", 0.1498, 0.3131, 0.6161], ["Al", 0.3425, 0.9661, 0.7449], ["O", 0.6418, 0.3827, 0.854], ["Zn", 0.2003, 0.6736, 0.7872], ["N", 0.1774, 0.8288, 0.6184], ["Zn", 0.1847, 0.0035, 0.9428], ["Al", 0.2438, 0.4458, 0.8921], ["Zn", 0.333, 0.5479, 0.8278], ["Zn", 0.9788, 0.4108, 0.818], ["O", 0.1922, 0.5833, 0.888], ["O", 0.242, 0.4157, 0.6683], ["Al", 0.0284, 0.7192, 0.7412], ["O", 0.1834, 0.9287, 0.8174], ["N", 0.8325, 0.6787, 0.9646], ["O", 0.2016, 0.1712, 0.9231], ["Zn", 0.7231, 0.839, 0.7465], ["Al", 0.3851, 0.0463, 0.8248], ["O", 0.7845, 0.3099, 0.7469], ["N", 0.3118, 0.4142, 0.8595], ["O", 0.0782, 0.039, 0.8612], ["N", 0.8489, 0.6661, 0.6189], ["O", 0.9997, 0.7942, 0.7719], ["Al", 0.8224, 0.3361, 0.6336], ["O", 0.9832, 0.7989, 0.922]]}, "definitions": "The barrier for holes is the channel's valence edge less the insulator's, and that for electrons is the insulator's conduction edge less the channel's. By our own rule, the glass's valence edge passes over one filled level for every 20 anions, which in oxides usually puts it 0.2 to 0.7 eV under the highest, and with nitrogen can put it further. Its conduction edge passes over up to as many empty levels that are spread over fewer than ten atoms.", "run_times": ["r²SCAN and HSE06 on the channel's crystal (8 atoms): 8 s on 16 vCPUs (Intel Xeon).", "melt, quench and vibrations of the glass with PET-MAD, 6 runs (143 atoms): 1,953 to 4,898 s each on 4 vCPUs (AMD EPYC, Intel Xeon).", "r²SCAN relaxation of the glass in the DFT code, 6 runs (143 atoms): 219 to 388 s each on 16 vCPUs (AMD EPYC, Intel Xeon).", "levels of the glass in the DFT code, once with HSE06 and twice with dielectric-dependent PBE0, 6 runs (143 atoms): 472 to 660 s each on 16 vCPUs (AMD EPYC).", "melt and quench of the insulator on the channel with PET-MAD, 10 runs (311 atoms): 677 to 2,107 s each on 16 vCPUs (AMD EPYC, Intel Xeon).", "r²SCAN relaxation of the stack in the DFT code, 10 runs (407 atoms): 187 to 512 s each on 16 vCPUs (AMD EPYC)."]}